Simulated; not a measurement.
{"formula": "ZnGeP2", "space_group": "I-42d", "property": "the bulk modulus, at the volume where the RPA's energy is least", "method": {"name": "the RPA on the bulk modulus, starting from the crystal as relaxed in r²SCAN", "program": "VASP 6.6.1; our DFT code", "by_quantity": ["bulk modulus: RPA"], "in_general": "Exact exchange plus correlation in the random-phase approximation (RPA), on r²SCAN's orbitals, at five volumes, without vibrations. The ground state's own method gives the curve's shape. Against measurements listed by Goldzak et al. (2022) and Levämäki et al. (2014), it missed on average by 2% for seven simple insulators, 4% for ten nonmagnetic transition metals and 7% for five soft metals. r²SCAN missed by 3, 8 and 6%. VASP gives the exchange and correlation energies, or our DFT code for a soft metal, and in a check the other repeats them. Our own scripts choose the cells, combine and extrapolate the runs, and fit the curve.", "caveats": ["The error is judged from the energies' scatter and their changes with the settings, and from the error of the volume, on which a modulus depends steeply. It leaves out the RPA's own error."]}, "notes": ["VASP calculated the energy by the RPA, with exact exchange, on r²SCAN's orbitals, at 16.29, 18.00, 19.89, 21.99 and 24.30 Å³ per atom. The cell's shape changes as it does under a slight pressure in r²SCAN. At each volume, r²SCAN relaxed the atoms.", "The error is judged from the energies' scatter and their changes with the settings, and from the error of the volume, on which a modulus depends steeply. It leaves out the RPA's own error. The calculations went as far as 27 k-points."], "values": {"bulk_modulus_by_the_RPA_in_GPa": 87}, "structure": {"cell": {"a": 5.447, "c": 10.73}, "sites": [["Zn", "4a", 0, 0, 0], ["Ge", "4b", 0, 0, 0.5], ["P", "8d", 0.2542, 0.25, 0.125]], "relaxed_in": "r²SCAN", "starting_structure": "a measured one from the Crystallography Open Database"}, "notes_on_the_results": {"notes": ["Bulk modulus by the RPA: 87 ± 5 GPa, at zero pressure and without vibrations. That is at 19.87 Å³ per atom, where its energy is least.", "From the same cells r²SCAN gives 84 GPa, at its own 19.89 Å³ per atom. The two methods' own moduli differ by no more than the error, so this doesn't settle which is the larger.", "At those volumes the RPA's energy lies 250, 58, 0, 48 and 186 meV per atom above the lowest of them, and r²SCAN's figures are 247, 57, 0, 48 and 177.", "r²SCAN's curve is scaled and tilted to fit the RPA's energies, which scatter about it by 2.2 meV per atom. The symmetry is kept, so nothing here tests whether the crystal is stable."], "on_the_method": {"uncertainty_of_the_calculation": {"bulk modulus": "4.8 GPa"}}}, "run_times": {"this_calculation": ["Our DFT code, r²SCAN relaxation in a fixed cell, 7 runs (8 atoms, 245 k-points): from 11 s (1 step) to 2.1 min (3 steps) on 4 vCPUs (Intel Xeon), summing to 6.0 min."]}}